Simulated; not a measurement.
{"formula": "Zn2SiO4", "space_group": "Pnma", "property": "effective masses", "method": {"name": "r²SCAN without spin–orbit coupling or phonons, as the bare bands' conductivity masses, averaged over each edge's carriers at 300 K", "program": "The DFT code and BoltzTraP2 26.3.1", "known_error": "In our tests against HSE06 with spin–orbit coupling, r²SCAN's mean masses were 8% off for the electrons of 12 semiconductors and 13% off for the holes of nine, which were mostly too light."}, "notes": ["A carrier's mass is the harmonic mean over directions.", "The distance to the next band is the least at one k-point, among the states within 0.1 eV of the edge.", "The remaining notes are on the crystal's structure and ground state.", "The measured crystal that matches it was made under high pressure, and may be only metastable at normal pressure.", "A real form can lie above another if it is made at high pressure or temperature. DFT can also misrank two forms, as r²SCAN puts rutile above anatase, and hcp Co above bcc.", "The gap in r²SCAN is typically 20 to 30% too narrow, by our tests."], "caution": "The crystal's structure or ground state is in some doubt; see the notes after the results.", "values": {"electron_mass_mₑ": 0.38, "electron_masses_by_direction_mₑ": {"along b": 0.37, "along c": 0.38, "along a": 0.4}, "electron_density_of_states_mass_mₑ": 0.38, "effective_density_of_conduction_states_at_300_K_per_cm3": 5.9e+18, "conduction_bottom_at": "Γ", "distance_to_the_next_conduction_band_eV": 1.62, "hole_mass_mₑ": 2.1, "hole_masses_by_direction_mₑ": {"along a": 1.2, "along b": 2.3, "along c": 5.3}, "hole_density_of_states_mass_mₑ": 2.3, "effective_density_of_valence_states_at_300_K_per_cm3": 8.7e+19, "valence_top_at": "Γ", "distance_to_the_next_valence_band_eV": 0.09}, "structure": {"cell": {"a": 10.277, "b": 6.659, "c": 5.064}, "sites": [["Zn", "8d", 0.156, 0.0004, 0.1757], ["Si", "4c", 0.4079, 0.25, 0.1768], ["O", "4c", 0.0607, 0.25, 0.2384], ["O", "4c", 0.3877, 0.25, 0.8568], ["O", "8d", 0.1628, 0.5498, 0.7951]], "relaxed_in": "r²SCAN", "starting_structure": "a measured one from the Crystallography Open Database"}, "ground_state": {"method": "r²SCAN", "program": "dft", "energy_above_hull_meV_per_atom": 14, "magnetic_order": "none"}, "notes_on_the_results": {"notes": ["The remaining notes are on the crystal's structure and ground state.", "The crystal lies 14 meV per atom above another structure of this formula, a measured one (COD 9007627) in space group R-3."]}, "run_times": {"this_property": ["r²SCAN single point with band energies, 6 runs (28 atoms, 36 k-points): from 6 s (bands at 36 k-points) to 42 s (bands at 320 k-points) on 16 vCPUs (AMD EPYC), summing to 2.5 min.", "BoltzTraP2, band interpolation and Boltzmann transport (28 atoms, 7 bands, 530 irreducible k-points): 11 s on 4 vCPUs (AMD EPYC).", "Together these used 42 vCPU-minutes."]}}